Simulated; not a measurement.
{"formula": "AgRhIO6", "space_group": "P-31c", "property": "magnetocrystalline anisotropy and orbital moments", "method": {"name": "r²SCAN with spin–orbit coupling, by second variation with a local stand-in for r²SCAN's exchange–correlation kernel in the spins' response", "program": "dft", "known_error": "On 20 ferromagnetic metals in our tests, given their measured structures and orders, it had the measured easy direction for 15 and the anisotropy constant within a factor of two for 10, but another order can reverse its sign."}, "notes": ["These values belong to the calculated collinear order, which may well not be the real one, and another order would have others.", "The finest k-mesh has 1,568 points, with 130 empty bands and a smearing of 0.1 eV.", "The remaining notes are on the crystal's structure and ground state.", "Without a U, r²SCAN can turn an insulating oxide or halide with moments into a metal.", "The magnetic orders were compared without spin–orbit coupling, which is strong on Rh, and can change which is lowest.", "r²SCAN can give a metal moments that are too large, or that the real one lacks, and can choose the wrong order."], "caution": "The crystal's structure or ground state is in some doubt; see the notes after the results.", "values": {"anisotropy_constant_MJ_per_m3": null}, "structure": {"cell": {"a": 5.173, "c": 9.817}, "sites": [["Ag", "2b", 0, 0, 0], ["Rh", "2c", "1/3", "2/3", 0.25], ["I", "2d", "2/3", "1/3", 0.25], ["O", "12i", 0.0106, 0.3756, 0.6406]], "relaxed_in": "r²SCAN", "starting_structure": "a calculated one from the Alexandria database"}, "ground_state": {"method": "r²SCAN", "program": "dft", "energy_above_hull_meV_per_atom": 49, "magnetic_order": "ferromagnetic", "kind_of_order_is_decided_in_this_method": false}, "notes_on_the_results": {"notes": ["None of the figures below is given as a value, since it is an oxide or a halide that comes out as a metal, which is often false and then spoils the anisotropy.", "Spin–orbit coupling is added to the collinear state by second variation. In r²SCAN the spin moments within atomic spheres are Ag 0.20, Rh 0.31, O 0.06 μB. The net spin moment gives μ₀M = 0.10 T. The magnetic atoms are taken to be those of Ag and Rh.", "The easy axis comes out as c. Spins at right angles to it, along [1 −1 0], cost 0.0192 meV per magnetic atom more, so K = 0.054 MJ/m³, to within about 0.063 from the k-points and their smearing.", "Orbital moments within atomic spheres, in second variation, with the spins along c and then along [1 −1 0], and positive where parallel to the atom's spin: Ag 0.042 and 0.051; Rh 0.051 and 0.018 μB.", "The remaining notes are on the crystal's structure and ground state.", "The magnetic order is undecided, since the lowest states are too close to rank with confidence.", "The Ag and Rh ions lie on a symmetry axis and, by a rough count from the net moment, may have their d level partly filled, and no run started from a Jahn–Teller distortion that alternates from ion to ion. So r²SCAN could have missed a gap that needs such a distortion, or an order of the orbitals or charges."]}, "run_times": {"this_property": ["r²SCAN single point with force-theorem magnetic anisotropy, 2 runs (18 atoms, 196 k-points, spin-polarised): 59 s and 2.7 min (1,568-point k-mesh for the non-self-consistent bands) on 16 vCPUs (Intel Xeon).", "pymatgen, Ewald sums of magnetic dipoles: 2 s on 4 vCPUs (AMD EPYC).", "Together these used 59 vCPU-minutes."]}}